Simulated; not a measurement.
{"formula": "LaRu2", "space_group": "Fd-3m", "property": "pair of antisites", "of": {"defect": "La and Ru on each other's sites", "charge": 0}, "method": {"name": "r²SCAN supercell, relaxed in a fixed cell", "program": "dft", "known_error": "It wasn't checked against measurement; in our tests larger cells changed it by up to 0.52 eV, and may change it by more where the two atoms aren't neighbours or leave their sites."}, "notes": ["The remaining notes are on the crystal's structure and ground state.", "A real form can lie above another if it is made at high pressure or temperature. DFT can also misrank two forms, as r²SCAN puts rutile above anatase, and hcp Co above bcc."], "caution": "Some of these results are doubtful; see the notes after them.", "structure": {"origin_choice": 2, "cell": {"a": 7.69}, "sites": [["La", "8a", 0.125, 0.125, 0.125], ["Ru", "16d", 0.5, 0.5, 0.5]], "relaxed_in": "r²SCAN", "starting_structure": "a measured one from the Crystallography Open Database"}, "values": {"energy_to_exchange_two_nearby_atoms_eV": null}, "ground_state": {"method": "r²SCAN", "program": "dft", "energy_above_hull_meV_per_atom": 62, "magnetic_order": "antiferromagnetic", "kind_of_order_is_decided_in_this_method": false}, "notes_on_the_results": {"notes": ["Those differ slightly, which adds to the error of any difference between the runs, and can by itself fail a check.", "Its energy isn't settled. It changes the moments of atoms over 5.0 Å away by up to 0.6 μB, so the supercell has left the crystal's magnetic state. In a supercell of 48 atoms that repeats every 10.7 Å, the calculation gave 1.68 eV for the exchange of La–Ru (3.18 Å). The cell's net moment changed by 0.09 μB. A lone swap's energy in this crystal may be very different, so nothing here counts as a value. A learned potential (PET-OMat) gave DFT its first guess.", "The remaining notes are on the crystal's structure and ground state.", "Another structure of this formula, one built by analogy with a form of LaOs₂, in space group P6_3/mmc, lies 25 meV per atom below the crystal.", "The magnetic order is undecided, since the lowest states are too close to rank with confidence. DFT often gives a metal weak moments that the real one lacks, so this one's may not be real.", "In its magnetic order, a distortion strains the crystal by up to 2.2%, which is averaged out in the structure that is given.", "The ground state leaves out spin–orbit coupling, which is strong on Ru, and can change or remove the moments, and with them the order and any gap."]}, "run_times": {"this_property": ["The learned potential PET-OMat, relaxations of a supercell with an antisite pair (48 atoms, 3 defect positions): 35 s on 16 vCPUs (AMD EPYC).", "r²SCAN relaxation in a fixed cell, 6 runs (48 atoms, 16 k-points, spin-polarised): from 3.3 min (9 steps) to 45 min (19 steps) on 16 vCPUs, summing to 76 min.", "r²SCAN single point, 9 runs (spin-polarised): from 77 s (48 atoms, 16 k-points) to 13 min (48 atoms, 196 k-points) on 16 vCPUs, summing to 41 min.", "r²SCAN single point (12 atoms, 64 k-points, spin-polarised): 22 s on 4 vCPUs (Intel Xeon).", "r²SCAN single point (48 atoms, 196 k-points, spin-polarised): 18 min on 32 vCPUs (Intel Xeon).", "r²SCAN relaxation in a fixed cell, with its SCF unconverged (48 atoms, 16 k-points, spin-polarised): 29 min on 16 vCPUs (Intel Xeon).", "r²SCAN relaxation in a fixed cell (48 atoms, 16 k-points, spin-polarised, 5 steps): 84 min on 32 vCPUs (Intel Xeon).", "Together these used 94 vCPU-hours.", "Its runs, timed or not, include those on the perfect crystal."]}}